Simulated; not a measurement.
{"formula": "CaYV2O6", "space_group": "Pc", "property": "a calculation that gave no result", "of": {"calculation": "a switching path"}, "method": {"name": "a switching path, for the crystal as relaxed in r²SCAN+U (U = 1 eV on V)", "program": "The DFT code for the ground state"}, "notes": ["The remaining notes are on the crystal's structure and ground state.", "In our tests on oxides, the gap in r²SCAN with a U missed measured ones by 0.5 eV on average, and was about as often too wide as too narrow.", "r²SCAN+U can choose the wrong magnetic order, or give one to a crystal that really has none."], "structure": {"cell": {"a": 5.266, "b": 5.505, "c": 9.222, "beta": 124.51}, "sites": [["Ca", "2a", 0, 0.1959, 0], ["Y", "2a", 0.4748, 0.3154, 0.4988], ["V", "2a", 0.2383, 0.2458, 0.7497], ["V", "2a", 0.7383, 0.2465, 0.2491], ["O", "2a", 0.0943, 0.0535, 0.3006], ["O", "2a", 0.3959, 0.4566, 0.202], ["O", "2a", 0.4809, 0.0632, 0.7007], ["O", "2a", 0.573, 0.2805, 0.999], ["O", "2a", 0.8857, 0.2219, 0.4989], ["O", "2a", 0.9972, 0.4462, 0.7916]], "relaxed_in": "r²SCAN+U (U = 1 eV on V)", "starting_structure": "a guess, made by putting other elements into another crystal's structure, and relaxing or resizing it with learned potentials"}, "ground_state": {"method": "r²SCAN+U", "program": "dft", "energy_above_hull_meV_per_atom": 6, "magnetic_order": "antiferromagnetic"}, "notes_on_the_results": {"notes": ["The polarisation would be the change from a reference, a non-polar structure halfway to the reversed crystal, and each one that DFT was given couldn't be relaxed, or changed too far as it relaxed. The search found only far references, which take a large shear, or a shift of over 1.2 Å for some atom or 0.56 Å as a root mean square. A real crystal may well not switch by so long a route. Of three far references that were found, DFT was given only the one that a learned potential, PET-OMat, chose after relaxing each itself. No value here is the potential's.", "The remaining notes are on the crystal's structure and ground state.", "The crystal's structure is within 0.1 Å of space group Pmn2_1.", "The crystal lies 6 meV per atom above another structure of this formula, one built by analogy with a form of CaNdMn₂O₆, in space group P2_1."]}, "run_times": {"this_calculation": ["The learned potential PET-OMat, screening of polarisation-switching paths (20 atoms, 3 paths): 35 s on 4 vCPUs (AMD EPYC).", "r²SCAN+U relaxation, 6 runs (20 atoms, spin-polarised): from 45 s (175 k-points, 6 steps) to 6.6 min (90 k-points, 24 steps) on 16 vCPUs, summing to 14 min.", "Together these used 3.9 vCPU-hours."]}}